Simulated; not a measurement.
{"material": "amorphous Zr₀.₇Si₀.₃O₂ on SiGe", "family": "amorphous insulators on silicon, germanium and other cubic channels", "design": {"channel": "SiGe", "host": "Zr", "guest": "Si", "share": 0.3, "nitrogen": 0}, "what": "one cell of amorphous Zr₀.₇Si₀.₃O₂", "formula": "Zr24O68Si10", "method": "Quenched from the melt with the learned potential PET-MAD, which also gave the vibrations, and relaxed with its cell in r²SCAN (our DFT code). The gap with vibrations is from one snapshot, so its difference from the gap at rest is noisy. A gap is at Γ. It passes over one filled level for every 20 anions, and up to as many empty ones that are spread over fewer than ten atoms. The optical permittivity is from r²SCAN in VASP.", "check_against_measurements": {"summary": "This method failed its check, against internal photoemission from one group on 12 channels and photoemission from seven groups on silicon. Between channels, a change in the insulator's conduction edge over the channel's valence edge was 0.68 eV off (root mean square), where 0.5 was allowed and predicting no change gives 0.70. A change of insulator was 0.69 eV off for electrons, against 0.64, and 0.87 for holes, against 0.92. Without silica, both were about twice as far off as predicting no change. Against internal photoemission, the conduction edges of insulators other than silica lay 0.5 eV too low on silicon, on average, and 0.5 eV too high on germanium. Barriers for holes were 0.7 eV too high on average, and Al₂O₃'s and HfO₂'s on silicon 0.9 to 2.3 eV too high. Nine of the alloy channels weren't compared, SiGe among them. The channel's gap, which the barrier for electrons subtracts, is unchecked, as are the density, the permittivity and the bonds.", "properties": {}}, "caveats": ["By our own rule, a cell is partly crystallised if its cations' strongest Bragg peak is over half a perfect crystal's. Glassy ones have 0.15 to 0.4 of it, and some lie between.", "The hybrid's gaps of these glasses can miss those of real films by about 2 eV either way. Silica's is 9.9 eV against a measured 8.9 (Afanas'ev and Stesmans, 2000)."], "quench_ps": 13.8, "partly_crystallised": false, "density_g_cm3": 4.229, "optical_permittivity_zz": 3.633, "gap_ev": {"r2scan": 4.364, "hse06": 5.459, "dielectric_dependent_pbe0": 6.47, "dielectric_dependent_pbe0_with_vibrations": 6.231}, "cations": {"Si": {"anions_around": 4.0, "median_bond_angstrom": 1.628}, "Zr": {"anions_around": 6.25, "median_bond_angstrom": 2.132}}, "largest_force_left_ev_angstrom": 0.035, "structure_from_learned_potential": {"lattice_angstrom": [[11.157, 0.0, 0.0], [0.0, 11.157, 0.0], [0.0, 0.0, 11.157]], "sites_fractional": [["Si", 0.5075, 0.3761, 0.9902], ["O", 0.4594, 0.044, 0.0102], ["Zr", 0.8566, 0.6872, 0.072], ["O", 0.3705, 0.7329, 0.6699], ["Zr", 0.6618, 0.1891, 0.2053], ["O", 0.2517, 0.6168, 0.1138], ["O", 0.9117, 0.948, 0.2441], ["Zr", 0.995, 0.8165, 0.3692], ["O", 0.0414, 0.9137, 0.5405], ["O", 0.1331, 0.7083, 0.4699], ["O", 0.1784, 0.1452, 0.8286], ["Zr", 0.1821, 0.788, 0.6136], ["O", 0.1371, 0.9388, 0.3179], ["O", 0.4142, 0.1014, 0.7373], ["O", 0.5404, 0.2706, 0.0887], ["Zr", 0.4552, 0.9342, 0.6493], ["Zr", 0.3265, 0.0448, 0.8872], ["Zr", 0.0419, 0.0797, 0.2478], ["Si", 0.1545, 0.224, 0.7098], ["Si", 0.1287, 0.6074, 0.1882], ["O", 0.9152, 0.6613, 0.481], ["O", 0.627, 0.7383, 0.3285], ["O", 0.63, 0.0213, 0.657], ["O", 0.6711, 0.0713, 0.3693], ["O", 0.0845, 0.7318, 0.2395], ["O", 0.339, 0.3697, 0.4333], ["O", 0.429, 0.4919, 0.027], ["O", 0.6624, 0.2508, 0.7676], ["O", 0.2118, 0.5187, 0.5832], ["Si", 0.6671, 0.5499, 0.8683], ["O", 0.4607, 0.6058, 0.2278], ["Zr", 0.7739, 0.5891, 0.3589], ["Zr", 0.3624, 0.7388, 0.8551], ["Si", 0.5543, 0.1312, 0.4325], ["O", 0.8522, 0.73, 0.2593], ["O", 0.0848, 0.1384, 0.6187], ["O", 0.3273, 0.3305, 0.1765], ["Si", 0.4882, 0.6928, 0.3408], ["Si", 0.9924, 0.0528, 0.5467], ["O", 0.456, 0.038, 0.4802], ["Zr", 0.8615, 0.6275, 0.6641], ["O", 0.9772, 0.1096, 0.4145], ["O", 0.2775, 0.2825, 0.6457], ["Zr", 0.5388, 0.6298, 0.6201], ["O", 0.5478, 0.6132, 0.8059], ["O", 0.9134, 0.199, 0.8301], ["O", 0.2002, 0.661, 0.8652], ["O", 0.2612, 0.8898, 0.8289], ["Zr", 0.7373, 0.8933, 0.5871], ["Zr", 0.2025, 0.3274, 0.2921], ["O", 0.389, 0.795, 0.3587], ["O", 0.5697, 0.8106, 0.576], ["O", 0.4374, 0.7288, 0.0232], ["O", 0.0169, 0.5574, 0.1089], ["O", 0.8645, 0.0444, 0.6225], ["Zr", 0.0513, 0.5275, 0.4734], ["O", 0.4777, 0.5924, 0.4499], ["O", 0.7584, 0.4974, 0.7641], ["O", 0.8156, 0.2575, 0.1947], ["Zr", 0.7672, 0.1109, 0.7712], ["Zr", 0.313, 0.9582, 0.3689], ["O", 0.7432, 0.6462, 0.9402], ["O", 0.6608, 0.4454, 0.3517], ["O", 0.5133, 0.2264, 0.3236], ["O", 0.1223, 0.3451, 0.4709], ["O", 0.0903, 0.3407, 0.7638], ["O", 0.0374, 0.7334, 0.7173], ["O", 0.6665, 0.0265, 0.1395], ["Zr", 0.9125, 0.4086, 0.167], ["O", 0.9711, 0.5622, 0.8373], ["Si", 0.3952, 0.6113, 0.1007], ["Si", 0.0555, 0.6812, 0.8565], ["O", 0.2869, 0.9269, 0.5607], ["Zr", 0.3756, 0.1563, 0.1524], ["O", 0.948, 0.4698, 0.618], ["Zr", 0.0607, 0.2033, 0.9797], ["O", 0.7923, 0.7864, 0.7095], ["O", 0.4229, 0.0098, 0.2423], ["O", 0.9198, 0.4713, 0.3453], ["Zr", 0.7394, 0.895, 0.2609], ["O", 0.4382, 0.3117, 0.8794], ["O", 0.6348, 0.4328, 0.9478], ["Zr", 0.4972, 0.2696, 0.7146], ["O", 0.2397, 0.1297, 0.0364], ["O", 0.235, 0.1418, 0.2961], ["O", 0.5016, 0.4368, 0.6231], ["O", 0.705, 0.6048, 0.5506], ["O", 0.9976, 0.0761, 0.0649], ["O", 0.7144, 0.8151, 0.0938], ["O", 0.5688, 0.2362, 0.5341], ["Si", 0.2439, 0.3856, 0.5441], ["O", 0.4917, 0.8821, 0.8344], ["O", 0.9897, 0.7538, 0.9624], ["Zr", 0.6003, 0.9205, 0.9904], ["O", 0.7196, 0.9999, 0.8969], ["O", 0.0637, 0.2723, 0.1829], ["O", 0.7862, 0.5348, 0.1591], ["Zr", 0.521, 0.3982, 0.4407], ["O", 0.9538, 0.3589, 0.9853], ["O", 0.8147, 0.8726, 0.4318], ["Zr", 0.9243, 0.3902, 0.8027], ["O", 0.151, 0.5104, 0.2978]]}, "structure_after_r2scan": {"lattice_angstrom": [[11.006, 0.033, -0.069], [0.033, 11.167, 0.178], [-0.069, 0.178, 11.372]], "sites_fractional": [["Si", 0.5031, 0.379, 0.986], ["O", 0.4534, 0.0379, 0.0074], ["Zr", 0.8569, 0.687, 0.0738], ["O", 0.369, 0.7232, 0.6662], ["Zr", 0.6499, 0.1832, 0.204], ["O", 0.253, 0.6226, 0.1165], ["O", 0.914, 0.9499, 0.2482], ["Zr", 0.0002, 0.8171, 0.3707], ["O", 0.0408, 0.9172, 0.546], ["O", 0.1353, 0.7083, 0.4809], ["O", 0.1706, 0.1191, 0.8143], ["Zr", 0.179, 0.7977, 0.6179], ["O", 0.1394, 0.942, 0.3275], ["O", 0.4134, 0.1004, 0.7411], ["O", 0.5279, 0.2681, 0.0833], ["Zr", 0.4515, 0.9375, 0.649], ["Zr", 0.3246, 0.0287, 0.8795], ["Zr", 0.0384, 0.0872, 0.257], ["Si", 0.152, 0.2154, 0.7073], ["Si", 0.1327, 0.6085, 0.1945], ["O", 0.9174, 0.6583, 0.4809], ["O", 0.6297, 0.738, 0.3271], ["O", 0.6268, 0.019, 0.6587], ["O", 0.6702, 0.0716, 0.371], ["O", 0.0908, 0.7314, 0.2476], ["O", 0.3435, 0.3591, 0.4357], ["O", 0.4279, 0.4956, 0.0262], ["O", 0.6563, 0.2463, 0.7738], ["O", 0.2207, 0.5094, 0.581], ["Si", 0.6692, 0.551, 0.8681], ["O", 0.4655, 0.6069, 0.2243], ["Zr", 0.7801, 0.5921, 0.3574], ["Zr", 0.3726, 0.7284, 0.8478], ["Si", 0.5593, 0.1394, 0.4363], ["O", 0.8579, 0.7333, 0.2585], ["O", 0.0751, 0.1463, 0.6119], ["O", 0.3095, 0.3286, 0.1603], ["Si", 0.4889, 0.6939, 0.3342], ["Si", 0.9856, 0.0542, 0.5468], ["O", 0.4556, 0.048, 0.4806], ["Zr", 0.8598, 0.6291, 0.6579], ["O", 0.9653, 0.1086, 0.4161], ["O", 0.2772, 0.2731, 0.6458], ["Zr", 0.5303, 0.6302, 0.6145], ["O", 0.548, 0.6138, 0.8016], ["O", 0.9077, 0.1969, 0.829], ["O", 0.2067, 0.6629, 0.8741], ["O", 0.2658, 0.8827, 0.7939], ["Zr", 0.7336, 0.8943, 0.5806], ["Zr", 0.2074, 0.328, 0.2963], ["O", 0.393, 0.8019, 0.342], ["O", 0.5637, 0.8142, 0.5742], ["O", 0.4403, 0.7304, 0.0193], ["O", 0.019, 0.5577, 0.1178], ["O", 0.8587, 0.0436, 0.6218], ["Zr", 0.0578, 0.5274, 0.4761], ["O", 0.4742, 0.5956, 0.4454], ["O", 0.7624, 0.5, 0.7682], ["O", 0.7966, 0.2669, 0.1856], ["Zr", 0.7612, 0.1054, 0.7686], ["Zr", 0.3213, 0.9654, 0.365], ["O", 0.7433, 0.646, 0.9407], ["O", 0.666, 0.4534, 0.3591], ["O", 0.5238, 0.2422, 0.331], ["O", 0.1226, 0.3436, 0.472], ["O", 0.0961, 0.327, 0.7752], ["O", 0.0392, 0.7309, 0.723], ["O", 0.6658, 0.0219, 0.1396], ["Zr", 0.9137, 0.4051, 0.172], ["O", 0.9815, 0.5572, 0.8493], ["Si", 0.3971, 0.6137, 0.0991], ["Si", 0.0593, 0.6806, 0.8612], ["O", 0.2924, 0.9254, 0.5491], ["Zr", 0.3616, 0.1577, 0.1354], ["O", 0.9581, 0.4738, 0.6284], ["Zr", 0.0516, 0.1897, 0.9589], ["O", 0.7961, 0.7886, 0.7025], ["O", 0.4341, 0.0325, 0.2426], ["O", 0.925, 0.474, 0.3473], ["Zr", 0.7425, 0.8926, 0.2601], ["O", 0.434, 0.3229, 0.8737], ["O", 0.6341, 0.4328, 0.9472], ["Zr", 0.4924, 0.2716, 0.7162], ["O", 0.2312, 0.1193, 0.0198], ["O", 0.2338, 0.1407, 0.2868], ["O", 0.5006, 0.438, 0.6217], ["O", 0.7036, 0.6094, 0.5537], ["O", 0.9927, 0.0923, 0.0804], ["O", 0.7155, 0.8127, 0.0953], ["O", 0.5755, 0.2377, 0.5398], ["Si", 0.2474, 0.3772, 0.5426], ["O", 0.4874, 0.8815, 0.8365], ["O", 0.9914, 0.7523, 0.9627], ["Zr", 0.5986, 0.9179, 0.9936], ["O", 0.7177, 0.9962, 0.8974], ["O", 0.0464, 0.2799, 0.2285], ["O", 0.7873, 0.5391, 0.1642], ["Zr", 0.5276, 0.4004, 0.4438], ["O", 0.9682, 0.3497, 0.9897], ["O", 0.815, 0.8678, 0.4318], ["Zr", 0.931, 0.3953, 0.807], ["O", 0.1625, 0.5122, 0.3039]]}, "run_times": ["r²SCAN and HSE06 on the channel's crystal in our DFT code (8 atoms): 40 s on 16 vCPUs (AMD EPYC).", "melt, quench and vibrations of the glass with PET-MAD, 6 runs (102 atoms): 1,764 to 1,959 s each on 4 vCPUs (AMD EPYC).", "r²SCAN relaxation of the glass in our DFT code, 6 runs (102 atoms): 129 to 312 s each on 16 vCPUs (AMD EPYC, Intel Xeon).", "levels of the glass in our DFT code, once with HSE06 and twice with dielectric-dependent PBE0, 6 runs (102 atoms): 191 to 314 s each on 16 vCPUs (AMD EPYC, Intel Xeon).", "melt and quench of the insulator on the channel with PET-MAD, 10 runs (224 atoms): 493 to 1,827 s each on 16 vCPUs (AMD EPYC, Intel Xeon).", "r²SCAN relaxation of the stack in our DFT code, 10 runs (224 atoms): 147 to 304 s each on 16 vCPUs (AMD EPYC, Intel Xeon)."]}